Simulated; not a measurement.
{"material": "amorphous Hf₀.₇Al₀.₃O₁.₈₅ on GaN", "family": "amorphous insulators on GaN and silicon carbide", "design": {"channel": "GaN", "host": "Hf", "guest": "Al", "share": 0.3, "nitrogen": 0}, "what": "one periodic stack of amorphous Hf₀.₇Al₀.₃O₁.₈₅ and GaN(0001), with two interfaces", "formula": "Al12Ga120Hf28H18N120O83", "method": "Quenched from the melt with the learned potential PET-MAD, and partly relaxed in r²SCAN with the channel's inner planes held. The barriers use this stack's line-up, HSE06 edges for the channel, and dielectric-dependent PBE0 edges for the vibrating glass. The channel is two mirrored halves, whose backs are capped with hydrogen and face each other across a gap.", "check_against_measurements": {"summary": "Barriers for holes were compared with 18 photoemission values from three groups, mostly of simple oxides on GaN. A change of insulator within one group's values was 0.63 eV off, against 1.03 eV for predicting no change, but among the metal oxides alone it was hardly better than predicting no change. Barriers for electrons failed the same check (1.6 eV off, no better than no change), and oxynitrides, the interface's own dipole and the other properties are unchecked.", "properties": {"barrier for holes": {"bar": "missed, with an error in a change of 0.63 eV, where 0.5 was allowed and predicting no change gives 1.03", "least_change_taken_as_resolved": "0.65 eV"}}, "failed": {"barrier for electrons": "an error in a change of 1.63 eV, against a bar of 0.50 and 1.60 for predicting no change"}}, "caveats": ["The hybrid's gaps of these glasses can miss those of real films by about 2 eV either way. Silica's is 9.9 eV against a measured 8.9 (Afanas'ev and Stesmans, 2000), and MgO's barriers on GaN are 2.3 eV for holes and 0.1 for electrons, against a measured 1.2 and 2.8 (Supardan and colleagues, 2019)."], "caution": "Some of these results are doubtful; see the notes after them.", "against_photoemission": "This very pair wasn't compared. In the check's HfO₂ on GaN, the barrier for holes is 0.31 eV above the median of 2 series of measurements (whose values span 1.3 eV). This design may miss by another amount.", "quench_ps": 13.8, "barriers_ev": {"electrons": 2.3, "holes": 0.924}, "r2scan_gap_at_one_k_point_ev": 1.918, "largest_force_left_ev_angstrom": 0.075, "structure_from_learned_potential": {"lattice_angstrom": [[9.567, 5.524, 0.0], [-9.567, 5.524, 0.0], [0.0, 0.0, 46.49]], "sites_fractional": [["Ga", 0.9987, 0.5047, 0.6025], ["Ga", 0.166, 0.8452, 0.603], ["Ga", 0.998, 0.0018, 0.6027], ["Ga", 0.1647, 0.3349, 0.6018], ["Ga", 0.3329, 0.6707, 0.596], ["Ga", 0.3321, 0.1727, 0.6061], ["Ga", 0.5015, 0.5071, 0.6048], ["Ga", 0.6653, 0.8352, 0.602], ["Ga", 0.4976, 0.0071, 0.6051], ["Ga", 0.6696, 0.3427, 0.6079], ["Ga", 0.834, 0.6724, 0.6034], ["Ga", 0.8329, 0.1696, 0.6034], ["N", 0.1664, 0.674, 0.5903], ["N", 0.3351, 0.0098, 0.5896], ["N", 0.166, 0.1693, 0.5897], ["N", 0.333, 0.5031, 0.589], ["N", 0.4989, 0.8393, 0.5895], ["N", 0.4998, 0.3384, 0.5921], ["N", 0.665, 0.6684, 0.5894], ["N", 0.8314, 0.0026, 0.5891], ["N", 0.6666, 0.1732, 0.5915], ["N", 0.8336, 0.5041, 0.5894], ["N", 0.9975, 0.8372, 0.5883], ["N", 0.9996, 0.3383, 0.5893], ["Ga", 0.1646, 0.6676, 0.5469], ["Ga", 0.3341, 0.0022, 0.5481], ["Ga", 0.1672, 0.1661, 0.5478], ["Ga", 0.3339, 0.4988, 0.5467], ["Ga", 0.5018, 0.8364, 0.5469], ["Ga", 0.5004, 0.3333, 0.5492], ["Ga", 0.6667, 0.6662, 0.5477], ["Ga", 0.8338, 0.0008, 0.5474], ["Ga", 0.6667, 0.1685, 0.5489], ["Ga", 0.8321, 0.4998, 0.548], ["Ga", 0.9991, 0.8335, 0.5472], ["Ga", 0.9995, 0.3335, 0.5474], ["N", 0.0, 0.5, 0.5339], ["N", 0.1667, 0.8333, 0.5339], ["N", 0.0, 0.0, 0.5339], ["N", 0.1667, 0.3333, 0.5339], ["N", 0.3333, 0.6667, 0.5339], ["N", 0.3333, 0.1667, 0.5339], ["N", 0.5, 0.5, 0.5339], ["N", 0.6667, 0.8333, 0.5339], ["N", 0.5, 0.0, 0.5339], ["N", 0.6667, 0.3333, 0.5339], ["N", 0.8333, 0.6667, 0.5339], ["N", 0.8333, 0.1667, 0.5339], ["Ga", 0.0, 0.5, 0.4918], ["Ga", 0.1667, 0.8333, 0.4918], ["Ga", 0.0, 0.0, 0.4918], ["Ga", 0.1667, 0.3333, 0.4918], ["Ga", 0.3333, 0.6667, 0.4918], ["Ga", 0.3333, 0.1667, 0.4918], ["Ga", 0.5, 0.5, 0.4918], ["Ga", 0.6667, 0.8333, 0.4918], ["Ga", 0.5, 0.0, 0.4918], ["Ga", 0.6667, 0.3333, 0.4918], ["Ga", 0.8333, 0.6667, 0.4918], ["Ga", 0.8333, 0.1667, 0.4918], ["N", 0.1667, 0.6667, 0.478], ["N", 0.3333, 1.0, 0.478], ["N", 0.1667, 0.1667, 0.478], ["N", 0.3333, 0.5, 0.478], ["N", 0.5, 0.8333, 0.478], ["N", 0.5, 0.3333, 0.478], ["N", 0.6667, 0.6667, 0.478], ["N", 0.8333, 1.0, 0.478], ["N", 0.6667, 0.1667, 0.478], ["N", 0.8333, 0.5, 0.478], ["N", 0.0, 0.8333, 0.478], ["N", 1.0, 0.3333, 0.478], ["Ga", 0.1667, 0.6667, 0.4359], ["Ga", 0.3333, 1.0, 0.4359], ["Ga", 0.1667, 0.1667, 0.4359], ["Ga", 0.3333, 0.5, 0.4359], ["Ga", 0.5, 0.8333, 0.4359], ["Ga", 0.5, 0.3333, 0.4359], ["Ga", 0.6667, 0.6667, 0.4359], ["Ga", 0.8333, 1.0, 0.4359], ["Ga", 0.6667, 0.1667, 0.4359], ["Ga", 0.8333, 0.5, 0.4359], ["Ga", 0.0, 0.8333, 0.4359], ["Ga", 1.0, 0.3333, 0.4359], ["N", 0.0, 0.5, 0.4222], ["N", 0.1667, 0.8333, 0.4222], ["N", 0.0, 0.0, 0.4222], ["N", 0.1667, 0.3333, 0.4222], ["N", 0.3333, 0.6667, 0.4222], ["N", 0.3333, 0.1667, 0.4222], ["N", 0.5, 0.5, 0.4222], ["N", 0.6667, 0.8333, 0.4222], ["N", 0.5, 0.0, 0.4222], ["N", 0.6667, 0.3333, 0.4222], ["N", 0.8333, 0.6667, 0.4222], ["N", 0.8333, 0.1667, 0.4222], ["Ga", 0.0, 0.5, 0.3801], ["Ga", 0.1667, 0.8333, 0.3801], ["Ga", 0.0, 0.0, 0.3801], ["Ga", 0.1667, 0.3333, 0.3801], ["Ga", 0.3333, 0.6667, 0.3801], ["Ga", 0.3333, 0.1667, 0.3801], ["Ga", 0.5, 0.5, 0.3801], ["Ga", 0.6667, 0.8333, 0.3801], ["Ga", 0.5, 0.0, 0.3801], ["Ga", 0.6667, 0.3333, 0.3801], ["Ga", 0.8333, 0.6667, 0.3801], ["Ga", 0.8333, 0.1667, 0.3801], ["N", 0.1667, 0.6667, 0.3663], ["N", 0.3333, 1.0, 0.3663], ["N", 0.1667, 0.1667, 0.3663], ["N", 0.3333, 0.5, 0.3663], ["N", 0.5, 0.8333, 0.3663], ["N", 0.5, 0.3333, 0.3663], ["N", 0.6667, 0.6667, 0.3663], ["N", 0.8333, 1.0, 0.3663], ["N", 0.6667, 0.1667, 0.3663], ["N", 0.8333, 0.5, 0.3663], ["N", 0.0, 0.8333, 0.3663], ["N", 1.0, 0.3333, 0.3663], ["H", 0.3333, 1.0, 0.3444], ["H", 0.1667, 0.1667, 0.3444], ["H", 0.3333, 0.5, 0.3444], ["H", 0.5, 0.8333, 0.3444], ["H", 0.6667, 0.6667, 0.3444], ["H", 0.6667, 0.1667, 0.3444], ["H", 0.8333, 0.5, 0.3444], ["H", 0.0, 0.8333, 0.3444], ["H", 1.0, 0.3333, 0.3444], ["Ga", 0.0008, 0.4949, 0.0008], ["Ga", 0.1621, 0.8278, 0.0008], ["Ga", 0.0031, 0.9921, 0.9997], ["Ga", 0.1604, 0.3219, 0.0015], ["Ga", 0.3336, 0.6593, 0.9987], ["Ga", 0.3368, 0.1611, 0.001], ["Ga", 0.4945, 0.487, 0.9988], ["Ga", 0.667, 0.8279, 0.007], ["Ga", 0.4972, 0.9936, 0.9999], ["Ga", 0.6732, 0.3327, 0.9982], ["Ga", 0.8339, 0.6627, 0.9998], ["Ga", 0.8325, 0.1618, 1.0], ["N", 0.1699, 0.6632, 0.013], ["N", 0.3315, 0.9927, 0.0149], ["N", 0.1682, 0.1597, 0.0141], ["N", 0.3308, 0.4917, 0.0134], ["N", 0.4988, 0.8264, 0.0138], ["N", 0.5052, 0.3297, 0.0136], ["N", 0.6605, 0.6565, 0.013], ["N", 0.8348, 0.9946, 0.0141], ["N", 0.6651, 0.1622, 0.0126], ["N", 0.8341, 0.4976, 0.0139], ["N", 0.9968, 0.8271, 0.0151], ["N", 0.9978, 0.3268, 0.0148], ["Ga", 0.1672, 0.6664, 0.0554], ["Ga", 0.3328, 0.9991, 0.0561], ["Ga", 0.1672, 0.1657, 0.0559], ["Ga", 0.3333, 0.4991, 0.0555], ["Ga", 0.4981, 0.8325, 0.0564], ["Ga", 0.5012, 0.3329, 0.0556], ["Ga", 0.6659, 0.6633, 0.0562], ["Ga", 0.8354, 0.0012, 0.0565], ["Ga", 0.6664, 0.1667, 0.0551], ["Ga", 0.8332, 0.4994, 0.0557], ["Ga", 0.9998, 0.8328, 0.0562], ["Ga", 0.9999, 0.3329, 0.0562], ["N", 0.0, 0.5, 0.0696], ["N", 0.1667, 0.8333, 0.0696], ["N", 0.0, 0.0, 0.0696], ["N", 0.1667, 0.3333, 0.0696], ["N", 0.3333, 0.6667, 0.0696], ["N", 0.3333, 0.1667, 0.0696], ["N", 0.5, 0.5, 0.0696], ["N", 0.6667, 0.8333, 0.0696], ["N", 0.5, 0.0, 0.0696], ["N", 0.6667, 0.3333, 0.0696], ["N", 0.8333, 0.6667, 0.0696], ["N", 0.8333, 0.1667, 0.0696], ["Ga", 0.0, 0.5, 0.1117], ["Ga", 0.1667, 0.8333, 0.1117], ["Ga", 0.0, 0.0, 0.1117], ["Ga", 0.1667, 0.3333, 0.1117], ["Ga", 0.3333, 0.6667, 0.1117], ["Ga", 0.3333, 0.1667, 0.1117], ["Ga", 0.5, 0.5, 0.1117], ["Ga", 0.6667, 0.8333, 0.1117], ["Ga", 0.5, 0.0, 0.1117], ["Ga", 0.6667, 0.3333, 0.1117], ["Ga", 0.8333, 0.6667, 0.1117], ["Ga", 0.8333, 0.1667, 0.1117], ["N", 0.1667, 0.6667, 0.1255], ["N", 0.3333, 1.0, 0.1255], ["N", 0.1667, 0.1667, 0.1255], ["N", 0.3333, 0.5, 0.1255], ["N", 0.5, 0.8333, 0.1255], ["N", 0.5, 0.3333, 0.1255], ["N", 0.6667, 0.6667, 0.1255], ["N", 0.8333, 1.0, 0.1255], ["N", 0.6667, 0.1667, 0.1255], ["N", 0.8333, 0.5, 0.1255], ["N", 0.0, 0.8333, 0.1255], ["N", 1.0, 0.3333, 0.1255], ["Ga", 0.1667, 0.6667, 0.1676], ["Ga", 0.3333, 1.0, 0.1676], ["Ga", 0.1667, 0.1667, 0.1676], ["Ga", 0.3333, 0.5, 0.1676], ["Ga", 0.5, 0.8333, 0.1676], ["Ga", 0.5, 0.3333, 0.1676], ["Ga", 0.6667, 0.6667, 0.1676], ["Ga", 0.8333, 1.0, 0.1676], ["Ga", 0.6667, 0.1667, 0.1676], ["Ga", 0.8333, 0.5, 0.1676], ["Ga", 0.0, 0.8333, 0.1676], ["Ga", 1.0, 0.3333, 0.1676], ["N", 0.0, 0.5, 0.1814], ["N", 0.1667, 0.8333, 0.1814], ["N", 0.0, 0.0, 0.1814], ["N", 0.1667, 0.3333, 0.1814], ["N", 0.3333, 0.6667, 0.1814], ["N", 0.3333, 0.1667, 0.1814], ["N", 0.5, 0.5, 0.1814], ["N", 0.6667, 0.8333, 0.1814], ["N", 0.5, 0.0, 0.1814], ["N", 0.6667, 0.3333, 0.1814], ["N", 0.8333, 0.6667, 0.1814], ["N", 0.8333, 0.1667, 0.1814], ["Ga", 0.0, 0.5, 0.2235], ["Ga", 0.1667, 0.8333, 0.2235], ["Ga", 0.0, 0.0, 0.2235], ["Ga", 0.1667, 0.3333, 0.2235], ["Ga", 0.3333, 0.6667, 0.2235], ["Ga", 0.3333, 0.1667, 0.2235], ["Ga", 0.5, 0.5, 0.2235], ["Ga", 0.6667, 0.8333, 0.2235], ["Ga", 0.5, 0.0, 0.2235], ["Ga", 0.6667, 0.3333, 0.2235], ["Ga", 0.8333, 0.6667, 0.2235], ["Ga", 0.8333, 0.1667, 0.2235], ["N", 0.1667, 0.6667, 0.2372], ["N", 0.3333, 1.0, 0.2372], ["N", 0.1667, 0.1667, 0.2372], ["N", 0.3333, 0.5, 0.2372], ["N", 0.5, 0.8333, 0.2372], ["N", 0.5, 0.3333, 0.2372], ["N", 0.6667, 0.6667, 0.2372], ["N", 0.8333, 1.0, 0.2372], ["N", 0.6667, 0.1667, 0.2372], ["N", 0.8333, 0.5, 0.2372], ["N", 0.0, 0.8333, 0.2372], ["N", 1.0, 0.3333, 0.2372], ["H", 0.3333, 1.0, 0.2592], ["H", 0.1667, 0.1667, 0.2592], ["H", 0.3333, 0.5, 0.2592], ["H", 0.5, 0.8333, 0.2592], ["H", 0.6667, 0.6667, 0.2592], ["H", 0.6667, 0.1667, 0.2592], ["H", 0.8333, 0.5, 0.2592], ["H", 0.0, 0.8333, 0.2592], ["H", 1.0, 0.3333, 0.2592], ["Al", 0.2309, 0.0936, 0.8922], ["Al", 0.307, 0.4517, 0.9469], ["O", 0.5468, 0.1101, 0.7129], ["O", 0.0735, 0.7847, 0.7589], ["O", 0.2718, 0.4728, 0.8525], ["O", 0.6504, 0.711, 0.8003], ["O", 0.1321, 0.5923, 0.7266], ["O", 0.2996, 0.9565, 0.8088], ["O", 0.965, 0.3076, 0.9115], ["O", 0.285, 0.1184, 0.8576], ["Hf", 0.8891, 0.6408, 0.7763], ["Hf", 0.9829, 0.1437, 0.9374], ["O", 0.5032, 0.9078, 0.782], ["O", 0.1569, 0.307, 0.9611], ["O", 0.0592, 0.0464, 0.7582], ["O", 0.1842, 0.4339, 0.6925], ["O", 0.1242, 0.4056, 0.8045], ["O", 0.3456, 0.6233, 0.9598], ["O", 0.0018, 0.5052, 0.6434], ["Hf", 0.1599, 0.0156, 0.667], ["O", 0.8728, 0.4655, 0.7576], ["Al", 0.9589, 0.3112, 0.8273], ["O", 0.1472, 0.194, 0.9027], ["O", 0.4905, 0.4074, 0.901], ["O", 0.8032, 0.8954, 0.8509], ["O", 0.2935, 0.0143, 0.7516], ["Hf", 0.0069, 0.3458, 0.6662], ["O", 0.477, 0.9999, 0.6435], ["O", 0.8605, 0.0523, 0.8], ["Hf", 0.3184, 0.9597, 0.9404], ["Hf", 0.8809, 0.4249, 0.9282], ["O", 0.8473, 0.678, 0.6421], ["O", 0.704, 0.7738, 0.6885], ["O", 0.2584, 0.1725, 0.8028], ["O", 0.8257, 0.6837, 0.9616], ["O", 0.9887, 0.479, 0.9624], ["Al", 0.132, 0.7493, 0.8948], ["O", 0.6154, 0.2863, 0.8485], ["O", 0.4227, 0.7407, 0.6775], ["Hf", 0.624, 0.4453, 0.8705], ["O", 0.0022, 0.2775, 0.7504], ["O", 0.9471, 0.809, 0.806], ["O", 0.9334, 0.1735, 0.6927], ["O", 0.7741, 0.7024, 0.9012], ["Hf", 0.1507, 0.9716, 0.7827], ["O", 0.523, 0.7276, 0.9098], ["O", 0.6899, 0.353, 0.9574], ["Hf", 0.7591, 0.176, 0.7119], ["O", 0.9846, 0.6864, 0.6958], ["O", 0.5402, 0.1942, 0.7865], ["O", 0.1299, 0.9101, 0.905], ["Hf", 0.4733, 0.6978, 0.7812], ["O", 0.8447, 0.1512, 0.9614], ["O", 0.3664, 0.8298, 0.7247], ["O", 0.7143, 0.182, 0.7548], ["O", 0.2152, 0.1994, 0.6975], ["Hf", 0.8247, 0.9769, 0.6667], ["Al", 0.5845, 0.5214, 0.8103], ["Al", 0.5476, 0.6829, 0.6672], ["O", 0.6623, 0.0034, 0.894], ["O", 0.4215, 0.4937, 0.7944], ["Al", 0.8477, 0.1467, 0.7715], ["O", 0.2831, 0.7833, 0.9155], ["O", 0.165, 0.7249, 0.8602], ["O", 0.3909, 0.1243, 0.9107], ["Hf", 0.4554, 0.9419, 0.6829], ["O", 0.9572, 0.9594, 0.7002], ["O", 0.5489, 0.7359, 0.7407], ["Hf", 0.3366, 0.6252, 0.7163], ["O", 0.477, 0.5296, 0.6437], ["O", 0.9755, 0.6243, 0.9126], ["O", 0.4464, 0.5363, 0.6965], ["O", 0.6926, 0.3334, 0.9012], ["O", 0.8565, 0.2963, 0.7972], ["O", 0.3714, 0.1533, 0.9624], ["Hf", 0.315, 0.3734, 0.6713], ["Al", 0.794, 0.7749, 0.8244], ["O", 0.307, 0.193, 0.6461], ["Hf", 0.9279, 0.8018, 0.9298], ["Al", 0.8833, 0.0629, 0.8362], ["Hf", 0.7533, 0.8251, 0.7288], ["O", 0.6608, 0.8314, 0.6413], ["O", 0.8645, 0.1689, 0.6424], ["Hf", 0.1503, 0.7837, 0.7203], ["O", 0.6963, 0.3839, 0.6459], ["O", 0.8118, 0.0284, 0.7398], ["Al", 0.3611, 0.6816, 0.9223], ["O", 0.9922, 0.0051, 0.643], ["O", 0.0544, 0.2123, 0.8434], ["Hf", 0.1732, 0.5982, 0.8328], ["O", 0.4627, 0.9512, 0.9619], ["O", 0.2909, 0.5769, 0.7605], ["O", 0.4535, 0.4365, 0.9588], ["O", 0.8575, 0.3615, 0.6914], ["Hf", 0.4205, 0.1623, 0.8266], ["O", 0.5032, 0.0238, 0.8434], ["O", 0.4665, 0.3809, 0.8358], ["Hf", 0.266, 0.3466, 0.8189], ["Hf", 0.8637, 0.5426, 0.6655], ["Hf", 0.7028, 0.8414, 0.8925], ["Hf", 0.6556, 0.1465, 0.8713], ["Hf", 0.5133, 0.3077, 0.9343], ["O", 0.2634, 0.9443, 0.6918], ["Hf", 0.0493, 0.1417, 0.7243], ["O", 0.3744, 0.7248, 0.8195], ["O", 0.06, 0.5998, 0.7992], ["O", 0.0197, 0.4316, 0.8565], ["Hf", 0.4795, 0.0404, 0.754], ["O", 0.704, 0.6093, 0.8428], ["O", 0.813, 0.1694, 0.848], ["Al", 0.4207, 0.9015, 0.8156], ["O", 0.8727, 0.956, 0.9162], ["O", 0.1621, 0.8859, 0.64], ["O", 0.1693, 0.354, 0.6415], ["O", 0.6688, 0.003, 0.6872], ["Al", 0.7252, 0.3259, 0.7799], ["O", 0.7019, 0.4741, 0.7936], ["O", 0.2603, 0.4952, 0.9131], ["O", 0.1445, 0.8455, 0.9619], ["Hf", 0.1295, 0.355, 0.8822], ["O", 0.0048, 0.9963, 0.9603], ["O", 0.7974, 0.7004, 0.7489], ["Hf", 0.0666, 0.4776, 0.7648]]}, "structure_after_r2scan": {"lattice_angstrom": [[9.567, 5.524, 0.0], [-9.567, 5.524, 0.0], [0.0, 0.0, 46.49]], "sites_fractional": [["Ga", 0.998, 0.5036, 0.6026], ["Ga", 0.1666, 0.8446, 0.6028], ["Ga", 0.9987, 0.0011, 0.6031], ["Ga", 0.1647, 0.3345, 0.6019], ["Ga", 0.3333, 0.6702, 0.5968], ["Ga", 0.3323, 0.1725, 0.6059], ["Ga", 0.5014, 0.5072, 0.6047], ["Ga", 0.6662, 0.8352, 0.6024], ["Ga", 0.4976, 0.0063, 0.6053], ["Ga", 0.6691, 0.3419, 0.6075], ["Ga", 0.8345, 0.6712, 0.6034], ["Ga", 0.8336, 0.1692, 0.6038], ["N", 0.1665, 0.6734, 0.5905], ["N", 0.336, 0.0099, 0.5895], ["N", 0.1658, 0.1688, 0.5897], ["N", 0.3327, 0.5027, 0.5889], ["N", 0.4994, 0.8388, 0.5897], ["N", 0.4999, 0.3387, 0.5918], ["N", 0.6658, 0.6686, 0.5895], ["N", 0.8323, 0.0025, 0.5893], ["N", 0.667, 0.1723, 0.5916], ["N", 0.8338, 0.5034, 0.5893], ["N", 0.9977, 0.837, 0.5884], ["N", 0.9998, 0.338, 0.5893], ["Ga", 0.1648, 0.6676, 0.5472], ["Ga", 0.3345, 0.0025, 0.5481], ["Ga", 0.167, 0.166, 0.5479], ["Ga", 0.3338, 0.4988, 0.5469], ["Ga", 0.5018, 0.8363, 0.5472], ["Ga", 0.5003, 0.3334, 0.5492], ["Ga", 0.6669, 0.6664, 0.5479], ["Ga", 0.834, 0.0008, 0.5477], ["Ga", 0.6668, 0.1683, 0.5491], ["Ga", 0.8322, 0.4998, 0.548], ["Ga", 0.9989, 0.8336, 0.5474], ["Ga", 0.9994, 0.3335, 0.5476], ["N", 0.0, 0.5, 0.5339], ["N", 0.1667, 0.8333, 0.5339], ["N", 0.0, 0.0, 0.5339], ["N", 0.1667, 0.3333, 0.5339], ["N", 0.3333, 0.6667, 0.5339], ["N", 0.3333, 0.1667, 0.5339], ["N", 0.5, 0.5, 0.5339], ["N", 0.6667, 0.8333, 0.5339], ["N", 0.5, 0.0, 0.5339], ["N", 0.6667, 0.3333, 0.5339], ["N", 0.8333, 0.6667, 0.5339], ["N", 0.8333, 0.1667, 0.5339], ["Ga", 0.0, 0.5, 0.4918], ["Ga", 0.1667, 0.8333, 0.4918], ["Ga", 0.0, 0.0, 0.4918], ["Ga", 0.1667, 0.3333, 0.4918], ["Ga", 0.3333, 0.6667, 0.4918], ["Ga", 0.3333, 0.1667, 0.4918], ["Ga", 0.5, 0.5, 0.4918], ["Ga", 0.6667, 0.8333, 0.4918], ["Ga", 0.5, 0.0, 0.4918], ["Ga", 0.6667, 0.3333, 0.4918], ["Ga", 0.8333, 0.6667, 0.4918], ["Ga", 0.8333, 0.1667, 0.4918], ["N", 0.1667, 0.6667, 0.478], ["N", 0.3333, 1.0, 0.478], ["N", 0.1667, 0.1667, 0.478], ["N", 0.3333, 0.5, 0.478], ["N", 0.5, 0.8333, 0.478], ["N", 0.5, 0.3333, 0.478], ["N", 0.6667, 0.6667, 0.478], ["N", 0.8333, 1.0, 0.478], ["N", 0.6667, 0.1667, 0.478], ["N", 0.8333, 0.5, 0.478], ["N", 0.0, 0.8333, 0.478], ["N", 1.0, 0.3333, 0.478], ["Ga", 0.1667, 0.6667, 0.4359], ["Ga", 0.3333, 1.0, 0.4359], ["Ga", 0.1667, 0.1667, 0.4359], ["Ga", 0.3333, 0.5, 0.4359], ["Ga", 0.5, 0.8333, 0.4359], ["Ga", 0.5, 0.3333, 0.4359], ["Ga", 0.6667, 0.6667, 0.4359], ["Ga", 0.8333, 1.0, 0.4359], ["Ga", 0.6667, 0.1667, 0.4359], ["Ga", 0.8333, 0.5, 0.4359], ["Ga", 0.0, 0.8333, 0.4359], ["Ga", 1.0, 0.3333, 0.4359], ["N", 0.0, 0.5, 0.4222], ["N", 0.1667, 0.8333, 0.4222], ["N", 0.0, 0.0, 0.4222], ["N", 0.1667, 0.3333, 0.4222], ["N", 0.3333, 0.6667, 0.4222], ["N", 0.3333, 0.1667, 0.4222], ["N", 0.5, 0.5, 0.4222], ["N", 0.6667, 0.8333, 0.4222], ["N", 0.5, 0.0, 0.4222], ["N", 0.6667, 0.3333, 0.4222], ["N", 0.8333, 0.6667, 0.4222], ["N", 0.8333, 0.1667, 0.4222], ["Ga", 0.0, 0.5, 0.3801], ["Ga", 0.1667, 0.8333, 0.3801], ["Ga", 0.0, 0.0, 0.3801], ["Ga", 0.1667, 0.3333, 0.3801], ["Ga", 0.3333, 0.6667, 0.3801], ["Ga", 0.3333, 0.1667, 0.3801], ["Ga", 0.5, 0.5, 0.3801], ["Ga", 0.6667, 0.8333, 0.3801], ["Ga", 0.5, 0.0, 0.3801], ["Ga", 0.6667, 0.3333, 0.3801], ["Ga", 0.8333, 0.6667, 0.3801], ["Ga", 0.8333, 0.1667, 0.3801], ["N", 0.1667, 0.6667, 0.3663], ["N", 0.3333, 1.0, 0.3663], ["N", 0.1667, 0.1667, 0.3663], ["N", 0.3333, 0.5, 0.3663], ["N", 0.5, 0.8333, 0.3663], ["N", 0.5, 0.3333, 0.3663], ["N", 0.6667, 0.6667, 0.3663], ["N", 0.8333, 1.0, 0.3663], ["N", 0.6667, 0.1667, 0.3663], ["N", 0.8333, 0.5, 0.3663], ["N", 0.0, 0.8333, 0.3663], ["N", 1.0, 0.3333, 0.3663], ["H", 0.3333, 1.0, 0.3444], ["H", 0.1667, 0.1667, 0.3444], ["H", 0.3333, 0.5, 0.3444], ["H", 0.5, 0.8333, 0.3444], ["H", 0.6667, 0.6667, 0.3444], ["H", 0.6667, 0.1667, 0.3444], ["H", 0.8333, 0.5, 0.3444], ["H", 0.0, 0.8333, 0.3444], ["H", 1.0, 0.3333, 0.3444], ["Ga", 0.0014, 0.4959, 0.0007], ["Ga", 0.1619, 0.8286, 0.0003], ["Ga", 0.0041, 0.994, 0.9998], ["Ga", 0.1612, 0.3235, 0.0013], ["Ga", 0.3346, 0.6608, 0.9988], ["Ga", 0.3372, 0.1621, 0.0008], ["Ga", 0.4949, 0.4882, 0.9987], ["Ga", 0.6676, 0.829, 0.0064], ["Ga", 0.4982, 0.9948, 0.9997], ["Ga", 0.6739, 0.3339, 0.9981], ["Ga", 0.8344, 0.6638, 0.9997], ["Ga", 0.8332, 0.1629, 0.9995], ["N", 0.1706, 0.6647, 0.013], ["N", 0.3319, 0.9935, 0.0146], ["N", 0.1694, 0.1615, 0.0142], ["N", 0.3316, 0.493, 0.0134], ["N", 0.4995, 0.8277, 0.0138], ["N", 0.5058, 0.3308, 0.0135], ["N", 0.6612, 0.6577, 0.013], ["N", 0.8354, 0.9958, 0.0139], ["N", 0.6662, 0.1633, 0.0126], ["N", 0.835, 0.4987, 0.0139], ["N", 0.9976, 0.8283, 0.015], ["N", 0.9984, 0.3276, 0.0148], ["Ga", 0.1673, 0.6668, 0.0553], ["Ga", 0.3327, 0.9991, 0.0559], ["Ga", 0.1674, 0.166, 0.0559], ["Ga", 0.3332, 0.4991, 0.0554], ["Ga", 0.4982, 0.8327, 0.0563], ["Ga", 0.5013, 0.333, 0.0554], ["Ga", 0.6659, 0.6635, 0.056], ["Ga", 0.8354, 0.0014, 0.0563], ["Ga", 0.6665, 0.1669, 0.055], ["Ga", 0.8332, 0.4996, 0.0556], ["Ga", 1.0, 0.833, 0.0561], ["Ga", 0.9999, 0.3329, 0.0561], ["N", 0.0, 0.5, 0.0696], ["N", 0.1667, 0.8333, 0.0696], ["N", 0.0, 0.0, 0.0696], ["N", 0.1667, 0.3333, 0.0696], ["N", 0.3333, 0.6667, 0.0696], ["N", 0.3333, 0.1667, 0.0696], ["N", 0.5, 0.5, 0.0696], ["N", 0.6667, 0.8333, 0.0696], ["N", 0.5, 0.0, 0.0696], ["N", 0.6667, 0.3333, 0.0696], ["N", 0.8333, 0.6667, 0.0696], ["N", 0.8333, 0.1667, 0.0696], ["Ga", 0.0, 0.5, 0.1117], ["Ga", 0.1667, 0.8333, 0.1117], ["Ga", 0.0, 0.0, 0.1117], ["Ga", 0.1667, 0.3333, 0.1117], ["Ga", 0.3333, 0.6667, 0.1117], ["Ga", 0.3333, 0.1667, 0.1117], ["Ga", 0.5, 0.5, 0.1117], ["Ga", 0.6667, 0.8333, 0.1117], ["Ga", 0.5, 0.0, 0.1117], ["Ga", 0.6667, 0.3333, 0.1117], ["Ga", 0.8333, 0.6667, 0.1117], ["Ga", 0.8333, 0.1667, 0.1117], ["N", 0.1667, 0.6667, 0.1255], ["N", 0.3333, 1.0, 0.1255], ["N", 0.1667, 0.1667, 0.1255], ["N", 0.3333, 0.5, 0.1255], ["N", 0.5, 0.8333, 0.1255], ["N", 0.5, 0.3333, 0.1255], ["N", 0.6667, 0.6667, 0.1255], ["N", 0.8333, 1.0, 0.1255], ["N", 0.6667, 0.1667, 0.1255], ["N", 0.8333, 0.5, 0.1255], ["N", 0.0, 0.8333, 0.1255], ["N", 1.0, 0.3333, 0.1255], ["Ga", 0.1667, 0.6667, 0.1676], ["Ga", 0.3333, 1.0, 0.1676], ["Ga", 0.1667, 0.1667, 0.1676], ["Ga", 0.3333, 0.5, 0.1676], ["Ga", 0.5, 0.8333, 0.1676], ["Ga", 0.5, 0.3333, 0.1676], ["Ga", 0.6667, 0.6667, 0.1676], ["Ga", 0.8333, 1.0, 0.1676], ["Ga", 0.6667, 0.1667, 0.1676], ["Ga", 0.8333, 0.5, 0.1676], ["Ga", 0.0, 0.8333, 0.1676], ["Ga", 1.0, 0.3333, 0.1676], ["N", 0.0, 0.5, 0.1814], ["N", 0.1667, 0.8333, 0.1814], ["N", 0.0, 0.0, 0.1814], ["N", 0.1667, 0.3333, 0.1814], ["N", 0.3333, 0.6667, 0.1814], ["N", 0.3333, 0.1667, 0.1814], ["N", 0.5, 0.5, 0.1814], ["N", 0.6667, 0.8333, 0.1814], ["N", 0.5, 0.0, 0.1814], ["N", 0.6667, 0.3333, 0.1814], ["N", 0.8333, 0.6667, 0.1814], ["N", 0.8333, 0.1667, 0.1814], ["Ga", 0.0, 0.5, 0.2235], ["Ga", 0.1667, 0.8333, 0.2235], ["Ga", 0.0, 0.0, 0.2235], ["Ga", 0.1667, 0.3333, 0.2235], ["Ga", 0.3333, 0.6667, 0.2235], ["Ga", 0.3333, 0.1667, 0.2235], ["Ga", 0.5, 0.5, 0.2235], ["Ga", 0.6667, 0.8333, 0.2235], ["Ga", 0.5, 0.0, 0.2235], ["Ga", 0.6667, 0.3333, 0.2235], ["Ga", 0.8333, 0.6667, 0.2235], ["Ga", 0.8333, 0.1667, 0.2235], ["N", 0.1667, 0.6667, 0.2372], ["N", 0.3333, 1.0, 0.2372], ["N", 0.1667, 0.1667, 0.2372], ["N", 0.3333, 0.5, 0.2372], ["N", 0.5, 0.8333, 0.2372], ["N", 0.5, 0.3333, 0.2372], ["N", 0.6667, 0.6667, 0.2372], ["N", 0.8333, 1.0, 0.2372], ["N", 0.6667, 0.1667, 0.2372], ["N", 0.8333, 0.5, 0.2372], ["N", 0.0, 0.8333, 0.2372], ["N", 1.0, 0.3333, 0.2372], ["H", 0.3333, 1.0, 0.2592], ["H", 0.1667, 0.1667, 0.2592], ["H", 0.3333, 0.5, 0.2592], ["H", 0.5, 0.8333, 0.2592], ["H", 0.6667, 0.6667, 0.2592], ["H", 0.6667, 0.1667, 0.2592], ["H", 0.8333, 0.5, 0.2592], ["H", 0.0, 0.8333, 0.2592], ["H", 1.0, 0.3333, 0.2592], ["Al", 0.235, 0.0965, 0.8921], ["Al", 0.3092, 0.4547, 0.9469], ["O", 0.551, 0.1108, 0.7139], ["O", 0.0798, 0.7887, 0.7586], ["O", 0.2789, 0.4763, 0.8533], ["O", 0.6581, 0.7134, 0.8016], ["O", 0.1392, 0.5934, 0.7269], ["O", 0.3104, 0.9599, 0.8087], ["O", 0.9688, 0.3107, 0.9114], ["O", 0.2908, 0.1257, 0.8576], ["Hf", 0.8976, 0.6451, 0.7765], ["Hf", 0.9867, 0.145, 0.9373], ["O", 0.5116, 0.91, 0.7827], ["O", 0.159, 0.3103, 0.9611], ["O", 0.0666, 0.0488, 0.758], ["O", 0.1883, 0.4342, 0.6926], ["O", 0.1322, 0.4026, 0.8045], ["O", 0.35, 0.6268, 0.96], ["O", 0.0002, 0.5026, 0.6433], ["Hf", 0.1637, 0.0171, 0.667], ["O", 0.881, 0.4715, 0.7572], ["Al", 0.9659, 0.3047, 0.8258], ["O", 0.1515, 0.1954, 0.9035], ["O", 0.4966, 0.4088, 0.9011], ["O", 0.8109, 0.8954, 0.8512], ["O", 0.3015, 0.0194, 0.7518], ["Hf", 0.0096, 0.3463, 0.6667], ["O", 0.4783, 0.9969, 0.6438], ["O", 0.8907, 0.0824, 0.8015], ["Hf", 0.3213, 0.962, 0.9402], ["Hf", 0.8855, 0.4265, 0.9284], ["O", 0.8485, 0.6733, 0.6419], ["O", 0.7059, 0.7749, 0.6891], ["O", 0.2687, 0.1757, 0.8027], ["O", 0.8282, 0.6852, 0.9616], ["O", 0.9937, 0.4817, 0.9625], ["Al", 0.1375, 0.7511, 0.8948], ["O", 0.6243, 0.2877, 0.8488], ["O", 0.4267, 0.7425, 0.6779], ["Hf", 0.6333, 0.4471, 0.8711], ["O", 0.007, 0.2809, 0.7498], ["O", 0.9555, 0.813, 0.8063], ["O", 0.9359, 0.175, 0.6931], ["O", 0.7811, 0.7033, 0.9012], ["Hf", 0.1592, 0.9764, 0.7827], ["O", 0.5285, 0.732, 0.91], ["O", 0.692, 0.354, 0.9576], ["Hf", 0.7631, 0.1782, 0.7125], ["O", 0.9903, 0.686, 0.6952], ["O", 0.5478, 0.1999, 0.787], ["O", 0.1343, 0.9117, 0.9045], ["Hf", 0.4788, 0.6973, 0.7821], ["O", 0.8469, 0.1536, 0.961], ["O", 0.3715, 0.8312, 0.7248], ["O", 0.7206, 0.1867, 0.7554], ["O", 0.2165, 0.1985, 0.6972], ["Hf", 0.8267, 0.9769, 0.6675], ["Al", 0.5922, 0.5233, 0.8109], ["Al", 0.5501, 0.6835, 0.6678], ["O", 0.6762, 0.0077, 0.8939], ["O", 0.4286, 0.4944, 0.7952], ["Al", 0.8562, 0.1547, 0.7717], ["O", 0.2887, 0.7869, 0.9154], ["O", 0.1697, 0.7236, 0.8603], ["O", 0.3939, 0.1256, 0.9107], ["Hf", 0.4594, 0.9436, 0.6836], ["O", 0.956, 0.9602, 0.7011], ["O", 0.5539, 0.7361, 0.7415], ["Hf", 0.3444, 0.6285, 0.7172], ["O", 0.4767, 0.5319, 0.6434], ["O", 0.9817, 0.6257, 0.9125], ["O", 0.4515, 0.5381, 0.6964], ["O", 0.6997, 0.3358, 0.9015], ["O", 0.8669, 0.3073, 0.7967], ["O", 0.3714, 0.1545, 0.9623], ["Hf", 0.317, 0.3748, 0.6715], ["Al", 0.8031, 0.7736, 0.8255], ["O", 0.3086, 0.1942, 0.6457], ["Hf", 0.9347, 0.8034, 0.9301], ["Al", 0.8977, 0.0646, 0.8378], ["Hf", 0.7585, 0.8275, 0.7294], ["O", 0.6637, 0.8317, 0.6416], ["O", 0.8681, 0.17, 0.6425], ["Hf", 0.1541, 0.7824, 0.7202], ["O", 0.6955, 0.3807, 0.6455], ["O", 0.8159, 0.0307, 0.741], ["Al", 0.3667, 0.6855, 0.9226], ["O", 0.9936, 0.0052, 0.6433], ["O", 0.0677, 0.2119, 0.8456], ["Hf", 0.1778, 0.5965, 0.8331], ["O", 0.4673, 0.9558, 0.9615], ["O", 0.2977, 0.5775, 0.7611], ["O", 0.4552, 0.4386, 0.9588], ["O", 0.8576, 0.3613, 0.6912], ["Hf", 0.4298, 0.1636, 0.8271], ["O", 0.5112, 0.0249, 0.8441], ["O", 0.4768, 0.3848, 0.8365], ["Hf", 0.2754, 0.3468, 0.8203], ["Hf", 0.8617, 0.5381, 0.6661], ["Hf", 0.7093, 0.8418, 0.8928], ["Hf", 0.667, 0.1492, 0.8714], ["Hf", 0.5159, 0.3095, 0.9344], ["O", 0.2662, 0.9436, 0.6916], ["Hf", 0.0537, 0.1443, 0.7245], ["O", 0.3793, 0.7246, 0.8197], ["O", 0.0709, 0.604, 0.7989], ["O", 0.0235, 0.4268, 0.8553], ["Hf", 0.4858, 0.0433, 0.7551], ["O", 0.7169, 0.6089, 0.8431], ["O", 0.8213, 0.1682, 0.8478], ["Al", 0.4282, 0.9017, 0.8164], ["O", 0.8785, 0.9561, 0.9165], ["O", 0.1642, 0.8895, 0.6395], ["O", 0.1703, 0.3543, 0.6413], ["O", 0.6728, 0.0061, 0.6875], ["Al", 0.7325, 0.3326, 0.78], ["O", 0.7088, 0.4781, 0.7933], ["O", 0.2651, 0.4996, 0.9133], ["O", 0.1452, 0.8456, 0.9613], ["Hf", 0.1336, 0.3566, 0.8823], ["O", 0.0116, 0.0014, 0.9607], ["O", 0.8039, 0.7034, 0.749], ["Hf", 0.0737, 0.4799, 0.7652]]}, "definitions": "The barrier for holes is the channel's valence edge less the insulator's, and that for electrons is the insulator's conduction edge less the channel's. By our own rule, the glass's valence edge passes over one filled level for every 20 anions, which in oxides usually puts it 0.2 to 0.7 eV under the highest, and with nitrogen can put it further. Its conduction edge passes over up to as many empty levels that are spread over fewer than ten atoms.", "notes_on_the_results": {"known_limit": "Against 12 measured cases on GaN and SiC, ten of this method's conduction edges were within about 0.8 eV, as often high as low. MgO's was about 3 eV too low, and that of an oxide of Al and Ti 1.5 eV too high. So a change in the barrier for electrons between insulators was no better than predicting none. "}, "run_times": ["r²SCAN and HSE06 on the channel's crystal (4 atoms): 11 s on 16 vCPUs (Intel Xeon).", "melt, quench and vibrations of the glass with PET-MAD, 6 runs (114 atoms): 2,317 to 2,909 s each on 4 vCPUs (AMD EPYC).", "r²SCAN relaxation of the glass in the DFT code, 6 runs (114 atoms): 196 to 564 s each on 16 vCPUs (AMD EPYC, Intel Xeon).", "levels of the glass in the DFT code, once with HSE06 and twice with dielectric-dependent PBE0, 6 runs (114 atoms): 466 to 752 s each on 16 vCPUs (AMD EPYC).", "melt and quench of the insulator on the channel with PET-MAD, 10 runs (291 atoms): 1,087 to 5,585 s each on 16 vCPUs (AMD EPYC, Intel Xeon).", "r²SCAN relaxation of the stack in the DFT code, 10 runs (381 atoms): 429 to 1,017 s each on 16 vCPUs (AMD EPYC, Intel Xeon)."]}